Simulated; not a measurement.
{"material": "Hf0.25Zr0.75O2 with Mg on 3.12% of the cation sites and compensating vacancies on 1.56% of the O sites, stress-free", "series": ["Fluorite oxides with 1 Mg on cation sites and 1 anion vacancy, in a cell of 32 formula units, stress-free: the host changes", "Hf0.25Zr0.75O2 with 1 X on cation sites and 1 anion vacancy, in a cell of 32 formula units, stress-free: the element X changes", "Hf0.25Zr0.75O2 with n Mg on cation sites and n anion vacancies, in a cell of 32 formula units, stress-free: the number n changes"], "method": "Plane-wave PAW DFT in our DFT code, with static nuclei, in a neutral periodic cell of 32 formula units, Zr24Hf7MgO63. Structures were searched with the learned potential PET-MAD, which also proposed the steps, and relaxed on r²SCAN+rVV10's forces at the k-point (¼, ¼, ¼). Values in r²SCAN, PBEsol and LDA are each relaxed again in that functional, on its own lattice, and HSE06's are single points on the r²SCAN+rVV10 structures. Energies, gaps and charges are taken on four k-points that include Γ, after a search for lower electronic states, which also tries spin in the main method, and in the others if the gap is narrow. A gap is between the last filled and the first empty level there, a defect's included. The smooth cutoff is centred at 570 eV, or 510 eV in HSE06. The cell's edges are free and its angles held, but for the monoclinic phase's own. The polar phase's long axis is a, its polar and spacer layers alternate along b, and its polar axis is c. Space groups are those of the pure oxides. Each phase was tested for a plateau by relaxing its atoms further, towards 0.001 eV/Å, and then its cell if they moved, and any fall of over 0.5 meV per formula unit was kept. The cations are in one fixed quasi-random arrangement. Coordinations are Hoppe's effective ones, with their weighted bond lengths. PET-MAD tried each compensating vacancy or guest anion on each site in turn, separately in each stress-free phase. The search for the tetragonal phase leans against forms in which Hf and Zr lose their eighth bond, and of two searches for a sevenfold phase, one that keeps it whole is preferred to one that half collapses. Two cells' levels are lined up by the mean electrostatic potential at their O atoms. There is no vibrational, surface or interface energy.", "known_errors": ["The checks against measurements give mean differences, for r²SCAN+rVV10 unless another method is named. Our marks were set beforehand. A value's is in brackets, and changes between compositions or stresses have to be within 50% of their size, with 80% going the right way.", "The polar phase's lattice constants, against measured ones of HfO2 with Ce, Y or Zr and of ZrO2: 0.6% off on 16 values (mark 1%). This met our marks.", "The HSE06 gap, against a film of Hf0.5Zr0.5O2: 6% too high on 1 value (mark 10%). This met our marks.", "The tetragonal phase's energy over the monoclinic's at 0 K, against the heats of that change in hot HfO2 and ZrO2: 28% too high on 2 values (mark 30%); the change is 98% off. This missed our marks.", "Whether the dopants with which one lab found a high remanent polarisation (Y, La, Sr, Ba, Nd, Sm and Er) favour polar over monoclinic HfO2, at 6.25%, more than those with a low one (Al, Ga, In, Mg, Co and Ni): 42 of 42 pairs go the right way. This met our marks. The order within either group wasn't tested.", "Which way HfO2's phases move with more Y, Sr, Ba, Mg or Ce, against experiment: 5 of 6 go the right way. This met our marks. The wrong one is Mg's.", "Other dopants weren't checked, nor the effects of vacancies or strain.", "VASP's r²SCAN+rVV10 differs by 6% on 23 energies (of 36 meV per formula unit on average).", "In undoped crystals, on 33 energies (of 47 meV per formula unit on average), the differences from the RPA are 6% for r²SCAN+rVV10, 33% for r²SCAN, 13% for PBEsol, 35% for LDA and 50% for HSE06.", "A doped cell's stress-free phases are searched twice, the second time harder. So a lower form may remain.", "Another quasi-random arrangement of the dopants changed 84 energies between phases by 24% on average, and 28 meV per formula unit at most."], "energy_over_the_polar_phase_meV_per_formula_unit": {"monoclinic (P2₁/c)": {"r²SCAN+rVV10": -36.8, "r²SCAN": -52.4, "PBEsol": -53.5, "LDA": -40.9, "HSE06": -64.7, "methods_agree_on_the_sign": "yes"}, "antipolar orthorhombic (Pbca)": {"r²SCAN+rVV10": -12.2, "r²SCAN": -8.6, "PBEsol": -9.8, "LDA": -11.5, "HSE06": -6.2, "methods_agree_on_the_sign": "yes"}, "tetragonal (P4₂/nmc)": {"r²SCAN+rVV10": 26.2, "r²SCAN": 30.7, "PBEsol": 24.9, "LDA": 9.7, "HSE06": 30.2, "methods_agree_on_the_sign": "yes"}}, "lowest_of_these": {"r²SCAN+rVV10": "monoclinic", "r²SCAN": "monoclinic", "PBEsol": "monoclinic", "LDA": "monoclinic", "HSE06": "monoclinic"}, "changes": {"from": "Hf0.25Zr0.75O2, stress-free", "the monoclinic (P2₁/c) phase's energy over the polar phase's, in meV per formula unit": {"r²SCAN+rVV10": -0.4, "r²SCAN": 0.5, "PBEsol": 1.0, "LDA": 0.8, "HSE06": -0.8, "methods_agree_on_the_sign": "too close to tell"}, "the antipolar orthorhombic (Pbca) phase's energy over the polar phase's, in meV per formula unit": {"r²SCAN+rVV10": 3.1, "r²SCAN": 2.9, "PBEsol": 2.8, "LDA": 3.0, "HSE06": 2.8, "methods_agree_on_the_sign": "yes"}, "the tetragonal (P4₂/nmc) phase's energy over the polar phase's, in meV per formula unit": {"r²SCAN+rVV10": -14.1, "r²SCAN": -12.6, "PBEsol": -13.3, "LDA": -14.9, "HSE06": -12.6, "methods_agree_on_the_sign": "yes"}, "the polar phase's gap, in eV": {"r²SCAN+rVV10": -0.48, "r²SCAN": -0.4, "PBEsol": -0.35, "LDA": -0.4, "HSE06": -0.46, "methods_agree_on_the_sign": "yes"}, "the polar phase's last filled and first empty levels, in eV": {"HSE06": [0.02, -0.43]}}, "phases": {"polar orthorhombic (Pca2₁)": {"search": "PET-MAD relaxed 91 starts, of which 91 kept this phase, and r²SCAN+rVV10 refined 8.", "r²SCAN+rVV10": {"a_b_c_A": [5.252, 5.049, 5.085], "volume_per_cation_site_A3": 33.71, "by_element": {"Mg": {"coordination": 5.5, "bond_A": 2.105, "bader_charge_e": 1.77}, "Zr": {"coordination": 6.6, "bond_A": 2.141, "bader_charge_e": 2.69}, "Hf": {"coordination": 6.8, "bond_A": 2.133, "bader_charge_e": 2.73}, "O": {"coordination": 3.4, "bond_A": 2.138, "bader_charge_e": -1.35}}, "mean_anion_shifts_from_fluorite_A": {"tetragonal_along_a": 0.345, "polar_along_c": 0.273, "antipolar_along_c": 0.271}, "rms_shift_from_the_pure_phase_A": 0.08}, "r²SCAN": {"a_b_c_A": [5.269, 5.06, 5.099]}, "PBEsol": {"a_b_c_A": [5.241, 5.041, 5.075]}, "LDA": {"a_b_c_A": [5.196, 5.005, 5.034]}, "gap_eV": {"r²SCAN+rVV10": 4.01, "r²SCAN": 4.08, "PBEsol": 3.6, "LDA": 3.57, "HSE06": 5.16}, "lowest_sites_found": [{"what": "anion vacancy", "bonded_sites": ["Mg", "Zr", "Zr"], "nearest_dopant_A": 2.0}]}, "monoclinic (P2₁/c)": {"search": "PET-MAD relaxed 91 starts, of which 91 kept this phase, and r²SCAN+rVV10 refined 6.", "r²SCAN+rVV10": {"a_b_c_A": [5.291, 5.128, 5.206], "angles_deg": [90.0, 90.0, 99.3], "volume_per_cation_site_A3": 34.84, "by_element": {"Mg": {"coordination": 5.8, "bond_A": 2.122, "bader_charge_e": 1.77}, "Zr": {"coordination": 6.6, "bond_A": 2.136, "bader_charge_e": 2.68}, "Hf": {"coordination": 6.8, "bond_A": 2.13, "bader_charge_e": 2.72}, "O": {"coordination": 3.4, "bond_A": 2.136, "bader_charge_e": -1.35}}}, "r²SCAN": {"a_b_c_A": [5.319, 5.149, 5.205], "angles_deg": [90.0, 90.0, 99.5]}, "PBEsol": {"a_b_c_A": [5.292, 5.128, 5.191], "angles_deg": [90.0, 90.0, 99.7]}, "LDA": {"a_b_c_A": [5.236, 5.082, 5.161], "angles_deg": [90.0, 90.0, 99.6]}, "gap_eV": {"r²SCAN+rVV10": 4.19, "r²SCAN": 4.22, "PBEsol": 3.67, "LDA": 3.67, "HSE06": 5.29}, "last_filled_and_first_empty_levels'_shifts_from_the_polar_phase_eV": {"HSE06": [0.01, 0.13]}, "lowest_sites_found": [{"what": "anion vacancy", "bonded_sites": ["Mg", "Zr", "Zr"], "nearest_dopant_A": 2.1}]}, "antipolar orthorhombic (Pbca)": {"search": "PET-MAD relaxed 91 starts, of which 91 kept this phase, and r²SCAN+rVV10 refined 10.", "r²SCAN+rVV10": {"a_b_c_A": [5.242, 5.021, 5.086], "volume_per_cation_site_A3": 33.47, "by_element": {"Mg": {"coordination": 5.9, "bond_A": 2.131, "bader_charge_e": 1.77}, "Zr": {"coordination": 6.7, "bond_A": 2.144, "bader_charge_e": 2.69}, "Hf": {"coordination": 6.9, "bond_A": 2.136, "bader_charge_e": 2.73}, "O": {"coordination": 3.4, "bond_A": 2.14, "bader_charge_e": -1.35}}}, "r²SCAN": {"a_b_c_A": [5.252, 5.035, 5.101]}, "PBEsol": {"a_b_c_A": [5.233, 5.013, 5.077]}, "LDA": {"a_b_c_A": [5.194, 4.976, 5.035]}, "gap_eV": {"r²SCAN+rVV10": 4.1, "r²SCAN": 4.17, "PBEsol": 3.68, "LDA": 3.65, "HSE06": 5.25}, "last_filled_and_first_empty_levels'_shifts_from_the_polar_phase_eV": {"HSE06": [-0.11, -0.01]}, "lowest_sites_found": [{"what": "anion vacancy", "bonded_sites": ["Mg", "Zr", "Zr"], "nearest_dopant_A": 2.0}]}, "tetragonal (P4₂/nmc)": {"search": "PET-MAD relaxed 91 starts, of which 91 kept this phase, and r²SCAN+rVV10 refined 18.", "r²SCAN+rVV10": {"a_b_c_A": [5.178, 5.072, 5.072], "volume_per_cation_site_A3": 33.31, "by_element": {"Mg": {"coordination": 4.9, "bond_A": 2.09, "bader_charge_e": 1.77}, "Zr": {"coordination": 6.7, "bond_A": 2.154, "bader_charge_e": 2.69}, "Hf": {"coordination": 6.7, "bond_A": 2.141, "bader_charge_e": 2.74}, "O": {"coordination": 3.4, "bond_A": 2.15, "bader_charge_e": -1.36}}, "rms_shift_from_the_pure_phase_A": 0.1, "share_of_Hf_and_Zr_with_eight_bonds_of_those_that_vacancies_allow": 1}, "r²SCAN": {"a_b_c_A": [5.205, 5.085, 5.085]}, "PBEsol": {"a_b_c_A": [5.161, 5.063, 5.063]}, "LDA": {"a_b_c_A": [5.095, 5.023, 5.023]}, "gap_eV": {"r²SCAN+rVV10": 4.56, "r²SCAN": 4.58, "PBEsol": 4.01, "LDA": 3.94, "HSE06": 5.7}, "last_filled_and_first_empty_levels'_shifts_from_the_polar_phase_eV": {"HSE06": [-0.12, 0.42]}, "lowest_sites_found": [{"what": "anion vacancy", "bonded_sites": ["Hf", "Mg", "Zr", "Zr"], "nearest_dopant_A": 2.1}]}, "non-polar orthorhombic (Pbcn)": {"search": "PET-MAD relaxed 123 starts, of which 114 kept this phase, and r²SCAN+rVV10 refined 8.", "not_found": "In r²SCAN+rVV10 it relaxed to a structure nearer to the tetragonal phase. It ended 0.10 Å rms from the pure tetragonal phase, with 0 atoms over 0.7 Å from its sites, and 5% of the way to the antipolar phase. That end lies at +26.9 meV per formula unit from the polar phase."}}, "r²SCAN+rVV10_structure_of_the_polar_phase": {"cell_A": [[10.504, 0.0, 0.0], [0.0, 10.097, 0.0], [0.0, 0.0, 10.17]], "fractional_positions": {"Mg": "0.0301 0.0298 0.0140", "Zr": "0.0161 0.0083 0.4973; 0.9858 0.2393 0.2462; 0.0141 0.5115 0.0014; 0.0167 0.5042 0.4965; 0.9862 0.7441 0.2509; 0.9901 0.7349 0.7341; 0.2323 0.0085 0.2491; 0.2284 0.0087 0.7543; 0.2649 0.2417 0.9982; 0.2660 0.2396 0.4999; 0.2349 0.5092 0.2478; 0.2349 0.5058 0.7513; 0.2615 0.7469 0.9975; 0.5168 0.0110 0.9981; 0.5164 0.0094 0.4992; 0.5157 0.5072 0.5018; 0.4821 0.7414 0.2511; 0.4832 0.7425 0.7497; 0.7380 0.0120 0.2445; 0.7664 0.2405 0.4994; 0.7354 0.5035 0.2526; 0.7346 0.5064 0.7553; 0.7475 0.7378 0.0114; 0.7634 0.7418 0.5009", "Hf": "0.9851 0.2382 0.7511; 0.2672 0.7421 0.4999; 0.4836 0.2406 0.2498; 0.4842 0.2392 0.7488; 0.5112 0.5046 0.0023; 0.7377 0.0111 0.7479; 0.7695 0.2383 0.9979", "O": "0.1381 0.1501 0.1293; 0.1169 0.1448 0.3766; 0.1325 0.1427 0.6256; 0.1216 0.1552 0.8742; 0.0651 0.4133 0.1801; 0.1847 0.4087 0.4290; 0.0678 0.4079 0.6794; 0.1848 0.4156 0.9348; 0.1324 0.6477 0.1238; 0.1176 0.6443 0.3753; 0.1354 0.6425 0.6222; 0.1106 0.6454 0.8724; 0.0667 0.9115 0.1882; 0.1851 0.9095 0.4323; 0.0651 0.9086 0.6772; 0.1639 0.9050 0.9260; 0.3867 0.1060 0.1241; 0.3674 0.1060 0.3744; 0.3845 0.1059 0.6251; 0.3679 0.1046 0.8745; 0.3188 0.3412 0.1807; 0.4352 0.3390 0.4302; 0.3189 0.3399 0.6803; 0.4341 0.3399 0.9264; 0.3827 0.6060 0.1253; 0.3654 0.6063 0.3761; 0.3841 0.6064 0.6254; 0.3625 0.6079 0.8765; 0.3181 0.8418 0.1776; 0.4332 0.8403 0.4303; 0.3149 0.8400 0.6804; 0.4314 0.8441 0.9284; 0.6343 0.1458 0.1230; 0.6172 0.1441 0.3726; 0.6337 0.1447 0.6246; 0.6182 0.1449 0.8736; 0.5654 0.4077 0.1808; 0.6838 0.4091 0.4314; 0.5688 0.4089 0.6832; 0.6851 0.4133 0.9353; 0.6285 0.6387 0.1307; 0.6149 0.6439 0.3785; 0.6359 0.6430 0.6302; 0.6083 0.6416 0.8806; 0.5726 0.9040 0.1720; 0.6844 0.9091 0.4261; 0.5694 0.9094 0.6792; 0.6946 0.9096 0.9266; 0.8841 0.1094 0.1214; 0.8675 0.1048 0.3731; 0.8839 0.1060 0.6231; 0.8666 0.1082 0.8706; 0.8173 0.3401 0.1771; 0.9327 0.3393 0.4271; 0.8170 0.3408 0.6796; 0.9296 0.3495 0.9229; 0.8797 0.6065 0.1254; 0.8649 0.6060 0.3763; 0.8848 0.6015 0.6252; 0.8657 0.6404 0.8781; 0.8215 0.8432 0.1710; 0.9334 0.8375 0.4332; 0.8214 0.8420 0.6829"}}, "run_times": ["one phase's search with PET-MAD, and its r²SCAN+rVV10 relaxations in our DFT code, 10 runs (95 atoms): 268 to 1,332 s each on 8 vCPUs (AMD EPYC, AMD EPYC 9755, Intel Xeon).", "tighter r²SCAN+rVV10 relaxations of the phases in our DFT code, 4 runs (95 atoms): 55 to 77 s each on 8 vCPUs (AMD EPYC 9755).", "r²SCAN+rVV10 single points in our DFT code, with a search for lower electronic states and Bader charges (95 atoms): 1,698 s on 8 vCPUs (AMD EPYC 9755).", "the phases, bands and saddle relaxed again in r²SCAN, in our DFT code, with steps from PET-MAD (95 atoms): 1,592 s on 8 vCPUs (AMD EPYC 9755).", "tighter r²SCAN relaxations of the phases in our DFT code (95 atoms): 269 s on 8 vCPUs (AMD EPYC 9755).", "r²SCAN single points in our DFT code, with a search for lower electronic states (95 atoms): 673 s on 8 vCPUs (AMD EPYC 9755).", "the phases, bands and saddle relaxed again in PBEsol, in our DFT code, with steps from PET-MAD (95 atoms): 922 s on 8 vCPUs (AMD EPYC 9755).", "tighter PBEsol relaxations of the phases in our DFT code (95 atoms): 136 s on 8 vCPUs (AMD EPYC 9755).", "PBEsol single points in our DFT code, with a search for lower electronic states (95 atoms): 140 s on 8 vCPUs (AMD EPYC 9755).", "the phases, bands and saddle relaxed again in LDA, in our DFT code, with steps from PET-MAD (95 atoms): 1,349 s on 8 vCPUs (AMD EPYC 9755).", "tighter LDA relaxations of the phases in our DFT code (95 atoms): 149 s on 8 vCPUs (AMD EPYC 9755).", "LDA single points in our DFT code, with a search for lower electronic states (95 atoms): 177 s on 8 vCPUs (AMD EPYC 9755).", "HSE06 single points in our DFT code, with a search for lower electronic states (95 atoms): 61 s on one H100."]}